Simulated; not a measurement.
{"step": "Mo(NH3)Br4* → Mo(HBr)(NH2)Br3*", "face": "β-Mo₂N(001)", "about": "Part of a network of reactions for the thermal atomic layer deposition of Mo2N on itself. The slab was cut from the crystal at rev-vdW-DF2's lattice (a = 4.244, c = 7.987 Å), and is 10.3 Å thick, with its lowest 67% of atoms held and Mo and N outermost. In rev-vdW-DF2 it had the lowest surface energy of 12 endings with the film's own formula, of 8 low-index faces that aren't polar, each in its smallest cell. In rev-vdW-DF2's tests of this slab with Cl, CO and an adatom, a finer k-mesh than the energies' moved an energy of adsorption by up to 0.03 eV (1.3%), a wider cell (where the site was the same) by 0.01 eV (0.4%), and more held layers by 0.01 eV (0.6%), where the percentages are of those energies' mean size. In rev-vdW-DF2 3.5% of the bulk crystal's phonon modes are imaginary, down to 125i cm⁻¹, so it may distort, though this slab didn't. By that functional's static energies this ending would take up more N wherever the film is stable, so a lone fragment here binds to a face that would probably be partly covered. Vibrations are taken on a rigid slab, so by the reduced mass the stretch of a bond to one of its N, other than H's, can be a quarter or more too low. The film is taken to be this form of the crystal, though it may grow in another, or be amorphous.", "method": "Plane-wave PAW DFT in our DFT code. rev-vdW-DF2 made the structures and vibrations, from starts that learned potentials proposed, and r²SCAN+rVV10, optB88-vdW and RPBE are single points on those structures. optB88-vdW is close kin to rev-vdW-DF2, so their agreement shows little, and RPBE has no dispersion, so it binds large fragments too weakly. A star marks what is adsorbed. Each fragment is alone in its cell on a clean face, where a film that grows is crowded and rough. Energies are electronic, with no zero-point energy unless they say so. The slab is Mo72N36, with its lowest 72 atoms held, in a cell of 1.08 nm² by 27.5 Å, with a dipole correction. Its k-mesh is 2×2 shifted for structures and 3×3 shifted for energies, which are extrapolated from a Gaussian smearing of 0.2 eV. Each energy had a search for lower electronic states. rev-vdW-DF2's also tested for a magnet, and the other methods have spin only where it found one. Wavenumbers are with the slab held still, so by the reduced mass the stretch of a bond to one of its atoms is too low, by up to about half where that atom is much the lighter. Reactants and products are each at their lowest found, and apart, from runs that aren't among those timed here. Atoms count as bonded within 1.22 times the sum of their covalent radii plus 0.1 Å, and hollows of different stacking aren't told apart.", "search": "The learned potential PET-MAD began 18 scans and 40 guesses with the bonds half made, and refined the lowest, which it also tried at 24 other places. Another learned potential climbed from 32 copies of the lowest tops. DFT tried 2 of the lowest paths, and a lower one may exist. Moves between sites and conformers are taken to be faster than the step. One calculator jumped between all these structures, which is the likely cause of any warning on its trajectory's energy.", "known_errors": ["Against 15 barriers of small molecules on Ru, Rh, Ir and NiAl, derived from measurements (three are those of functionals that match molecular beams, one of them RPBE), the mean absolute error was 0.41 eV (46% of the mean size) in rev-vdW-DF2, 0.50 (55%) in r²SCAN+rVV10, 0.35 (39%) in optB88-vdW and 0.16 (18%) in RPBE. On average rev-vdW-DF2 put the 7 from the gas 0.56 eV (77%) too low, the 5 splittings on the surface 0.29 eV (31%) too low and the 3 recombinations 0.28 eV (22%) too high. In rev-vdW-DF2, 29 differences between them of over 0.2 eV (0.87 on average) were 58% off, and 86% had the right sign. So rev-vdW-DF2 missed our pass mark (0.2 eV and 25%, with differences under 50% off and 85% right in sign). RPBE met it. Trends between faces are barely tested. No measured case had a halogen, a precursor or a large ligand, or was on Mo or a silicide.", "In all 26 whole reactions that were checked against tabulated enthalpies (of metal halides, carbonyls and RuO₄), all four methods put the way from the gaseous precursor to the film too far uphill, by a mean 1.6 to 1.9 eV a molecule (47% to 57% of the mean size). Their spread doesn't show this error, and how it's shared among the steps is unknown.", "A random 162 steps were searched again on PET-MAD alone, about three times as hard and from another seed. In rev-vdW-DF2 its top was over 0.1 eV lower (about 14% of a typical barrier) in 24, and that much higher in 11. Only 10 of the lower ones were converged saddles that lead to the products, and those were at most 0.5 eV lower.", "As a test of the program alone, VASP made r²SCAN+rVV10 single points on the same structures for 1099 steps of smaller fragments without spin. Its barriers differed from our DFT code's by a mean 0.004 eV (0.6% of their mean size), and by at most 0.03."], "outcome": "The top is a saddle that was converged on DFT's forces, with a negative curvature along its mode. DFT relaxations from its two sides gave the structures before and after it. Those could stop at 0.05 eV/Å, so either may be a shelf and no true minimum.", "top_above_the_reactants_eV": {"rev-vdW-DF2": 1.42, "r²SCAN+rVV10": 1.59, "optB88-vdW": 1.46, "RPBE": 1.45, "range": "0.17 eV, 11% of their mean size (0.17 eV without RPBE)"}, "reaction_energy_eV": {"rev-vdW-DF2": 1.21, "r²SCAN+rVV10": 1.35, "optB88-vdW": 1.23, "RPBE": 1.22, "range": "0.14 eV, 11% of their mean size (0.14 eV without RPBE)", "signs": "agree"}, "rates": {"about": "By transition-state theory, at kT/h over the highest in free energy of the top and the two sides, with no tunnelling, diffusion or count of equivalent paths. Where two fragments meet, a constant is per site, and is to be multiplied by both coverages. The adsorbate's atoms vibrate harmonically on a rigid slab, with imaginary modes and those under 50 cm⁻¹ raised to that, which understates the entropy of what is loosely bound.", "°C": [200, 300, 400], "forward": {"rev-vdW-DF2_zero_point_change_to_the_top_eV": -0.18, "rev-vdW-DF2_prefactor_over_the_top_at_300_°C_per_s": "8.0e+11", "log10_rate_constant_per_s": {"rev-vdW-DF2": [-1.3, 1.0, 2.7], "r²SCAN+rVV10": [-3.1, -0.5, 1.4], "optB88-vdW": [-1.7, 0.7, 2.3], "RPBE": [-1.6, 0.8, 2.4], "range": [1.8, 1.5, 1.3], "range_without_RPBE": [1.8, 1.5, 1.3]}}, "backward": {"rev-vdW-DF2_zero_point_change_to_the_top_eV": -0.04, "rev-vdW-DF2_prefactor_over_the_top_at_300_°C_per_s": "8.7e+11", "log10_rate_constant_per_s": {"rev-vdW-DF2": [10.2, 10.5, 10.7], "r²SCAN+rVV10": [9.8, 10.1, 10.4], "optB88-vdW": [9.8, 10.2, 10.4], "RPBE": [9.9, 10.3, 10.5], "range": [0.4, 0.4, 0.3], "range_without_RPBE": [0.4, 0.4, 0.3]}}}, "in_rev-vdW-DF2": {"apart": {"Mo(NH3)Br4*": "Mo to 4 Mo; Br to 1 Mo (×4)", "Mo(HBr)(NH2)Br3*": "Mo to 4 Mo; Br to 1 Mo (×3); N to 1 Mo"}, "along_the_path": {"before": {"eV_against_the_top_on_the_structures_mesh": -0.49, "parting_N6–H9_Å": 1.04, "forming_Br3–H9_Å": 2.36, "bonded": "Mo to 4 Mo; Br to 1 Mo (×3)"}, "top": {"eV_against_the_top_on_the_structures_mesh": 0.0, "parting_N6–H9_Å": 1.63, "forming_Br3–H9_Å": 1.55, "bonded": "Mo to 4 Mo; Br to 1 Mo (×3); N to 1 Mo"}, "after": {"eV_against_the_top_on_the_structures_mesh": -0.12, "parting_N6–H9_Å": 3.1, "forming_Br3–H9_Å": 1.44, "bonded": "Mo to 4 Mo; Br to 1 Mo (×3); N to 1 Mo"}}, "at_the_top": {"bonds_to_the_slab_Å": {"Mo1–Mo(s)": [2.89, 2.89, 2.9, 2.95], "Br2–Mo(s)": [2.58], "Br4–Mo(s)": [2.58], "Br5–Mo(s)": [2.6], "N6–Mo(s)": [2.2]}, "own_bonds_Å": {"Mo1–Br2": 2.62, "Mo1–Br3": 2.88, "Mo1–Br4": 2.61, "Mo1–Br5": 2.6, "Mo1–N6": 2.16, "N6–H7": 1.03, "N6–H8": 1.03, "Br3–H9": 1.55}, "bader_charge_e": -1.02, "bader_charges_e": {"Mo1": 0.91, "Br2": -0.49, "Br3": -0.28, "Br4": -0.48, "Br5": -0.48, "N6": -1.16, "H7": 0.36, "H8": 0.36, "H9": 0.24}, "work_function_eV": {"clean": 4.15, "with_it": 4.32}, "d_band_centre_of_the_bonded_atoms_when_clean_eV": -0.3, "moment_of_the_cell_μB": 0.46, "largest_move_of_a_slab_atom_Å": 0.15, "wavenumbers_cm-1": "129i 39 44 53 68 81 97 100 131 142 157 160 178 183 191 220 276 427 505 580 660 743 942 1474 1481 3270 3350", "structure_Å": "Mo1 0.00 0.00 1.83; Br2 -1.83 1.80 2.32; Br3 -0.34 -0.34 4.67; Br4 1.78 -1.84 2.32; Br5 1.81 1.80 2.30; N6 -1.54 -1.51 1.99; H7 -2.51 -1.30 2.24; H8 -1.33 -2.49 2.24; H9 -1.05 -1.03 3.47; Mo(s) 1.48 1.48 -0.26; Mo(s) -1.46 -1.45 -0.21; Mo(s) 1.44 -1.46 -0.21; Mo(s) -1.45 1.45 -0.22"}}, "doubts": ["Some of these results are doubtful; see the notes after them."], "notes_on_the_results": {"doubts": ["Mo(NH3)Br4* has a moment in r²SCAN+rVV10 that differs from rev-vdW-DF2's by over 2 μB, so that energy may include the slab's own magnetism.", "Mo(HBr)(NH2)Br3* has a moment in r²SCAN+rVV10 that differs from rev-vdW-DF2's by over 2 μB, so that energy may include the slab's own magnetism.", "The top has a moment in r²SCAN+rVV10 that differs from rev-vdW-DF2's by over 2 μB, so that energy may include the slab's own magnetism."]}, "run_times": ["a search for a fragment's poses with the learned potential PET-MAD (117 atoms): 973 s on 16 vCPUs (AMD EPYC).", "a search for a step's saddles with the learned potential PET-MAD (117 atoms): 2,946 s on 16 vCPUs (AMD EPYC).", "rev-vdW-DF2 search for a saddle and its ends in our DFT code, with the learned potential PET-MAD choosing the steps, 2 runs (117 atoms): 1,611 to 1,785 s each on 16 vCPUs (AMD EPYC, Intel Xeon).", "rev-vdW-DF2 relaxation of a slab in our DFT code (108 atoms): 56 s on 16 vCPUs (AMD EPYC).", "rev-vdW-DF2 single point on a slab in our DFT code, with a search for lower electronic states, 2 runs (108 atoms): 31 to 1,487 s each on 16 vCPUs (AMD EPYC, Intel Xeon).", "r²SCAN+rVV10 single point on a slab in our DFT code, with a search for lower electronic states (108 atoms): 227 s on 16 vCPUs (AMD EPYC).", "optB88-vdW single point on a slab in our DFT code, with a search for lower electronic states (108 atoms): 95 s on 16 vCPUs (Intel Xeon).", "RPBE single point on a slab in our DFT code, with a search for lower electronic states (108 atoms): 122 s on 16 vCPUs (Intel Xeon).", "searches for saddles and their ends with a learned potential, and not DFT (117 atoms): 26 s on one shared H100.", "rev-vdW-DF2 single point on a slab in our DFT code, with a search for lower electronic states (117 atoms): 667 s on 32 vCPUs (AMD EPYC).", "r²SCAN+rVV10 single point on a slab in our DFT code, with a search for lower electronic states (117 atoms): 1,037 s on 32 vCPUs (AMD EPYC).", "optB88-vdW single point on a slab in our DFT code, with a search for lower electronic states (117 atoms): 654 s on 32 vCPUs (Intel Xeon).", "RPBE single point on a slab in our DFT code, with a search for lower electronic states (117 atoms): 197 s on 32 vCPUs (AMD EPYC).", "rev-vdW-DF2 force constants of an adsorbate by finite differences in our DFT code, 2 runs (117 atoms): 1,129 to 1,201 s each on 16 vCPUs (AMD EPYC)."]}